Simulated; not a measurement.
{"formula": "Sc2MgGa2", "space_group": "P4/mbm", "property": "electron–phonon coupling and superconductivity", "method": {"name": "Harmonic phonons and their coupling to the electrons by linear response in r²SCAN, without spin–orbit coupling, and then the isotropic Eliashberg equations, with an assumed μ* of 0.13, the conventional value (arXiv:cond-mat/9604124), which we take at the phonons' root mean square energy", "program": "dft", "known_error": "In our tests on 39 superconductors it gave 0.3 to 5.5 times the measured transition temperature, and typically 1.3 times, on 20 its λ was typically 1.5 times the value inferred from experiment, and a few metals that hardly superconduct, or don't, got transitions of up to 12 K."}, "notes": ["The mesh of phonons stands for a supercell 13 Å wide. The electrons' smearing of 0.4 eV, with which the phonons were calculated, can hide a weak charge-density wave. For the sums over the Fermi surface, the phonons and their coupling were interpolated onto a much denser mesh.", "Spin fluctuations are left out, and if they are strong here they would lower the transition, or remove it.", "Our own script gets the gap at 0 K, which is Δ and not 2Δ, from the isotropic transition by Mitrović's fit, the coherence length from that gap, and the penetration depth from λ and the plasma energy, as means over directions for a crystal without defects."], "caution": "Some of these results are doubtful; see the notes after them.", "values": {"electron_phonon_coupling_lambda": 0.41, "lambda_by_the_element_that_moves": {"Sc": 0.17, "Mg": 0.06, "Ga": 0.18}, "three_lowest_branches_share_of_lambda_percent": 16, "most_strongly_coupled_share_of_the_zone_that_gives_half_of_lambda_percent": 47, "superconducting_temperature_K": 0.38, "superconducting_temperature_at_other_mu_star_K": {"0.10": 0.88, "0.16": 0.13}, "superconducting_temperature_anisotropic_K": 0.45, "superconducting_temperature_by_mcmillans_formula_K": 0.44, "superconducting_temperature_by_allen_and_dynes_formula_K": 0.45, "superconducting_gap_meV": 0.058, "london_penetration_depth_nm": 67, "coherence_length_nm": 980, "sommerfeld_coefficient_with_phonon_enhancement_mJ_per_K2_per_mol_of_formula_units": 10, "states_of_both_spins_at_fermi_level_per_eV_per_atom": 0.63, "plasma_energy_eV": 3.5, "root_mean_square_fermi_speed_1e6_m_per_s": 0.38, "coupling_weighted_logarithmic_mean_phonon_energy_meV": 18, "coupling_weighted_root_mean_square_phonon_energy_meV": 20, "lambda_times_mean_square_phonon_energy_meV2": 160, "phonon_energy_below_which_half_of_lambda_lies_meV": 18, "highest_phonon_energy_meV": 34}, "structure": {"cell": {"a": 7.135, "c": 3.907}, "sites": [["Sc", "4g", 0.1732, 0.6732, 0], ["Mg", "2b", 0, 0, 0.5], ["Ga", "4h", 0.3754, 0.8754, 0.5]], "relaxed_in": "r²SCAN", "starting_structure": "a measured one from the Crystallography Open Database"}, "ground_state": {"method": "r²SCAN", "program": "dft", "energy_above_hull_meV_per_atom": 0, "magnetic_order": "none"}, "notes_on_the_results": {"notes": ["The anisotropic transition temperature is from equations that let the gap vary over the Fermi surface, and follow the density of states away from the Fermi level. At a quarter of that temperature, the middle 90% of the states at the Fermi level have gaps of 0.044 to 0.080 meV, a spread of 55% of their mean. With a transition under 1 K, that spread is unsure, and isn't among the values.", "With an eighth of the points on the mesh for the Fermi surface, λ comes out 2% lower, and the transition within 0.1 K. The full mesh's density of states is within 3% of the converged one. The phonons' own mesh wasn't refined. At q = (0.5, 0, 0) and q = (0.5, 0, 0.5) in the reciprocal axes of the cell that is given, where a distortion would double the primitive cell, the phonons are merely interpolated, so an instability there could be missed."]}, "run_times": {"this_property": ["r²SCAN single point, 2 runs (10 atoms): 7 s (48 k-points) and 19 s (448 k-points) on 4 vCPUs (AMD EPYC).", "r²SCAN relaxation (10 atoms, 180 k-points, 5 steps): 19 s on 4 vCPUs (AMD EPYC).", "r²SCAN DFPT electron–phonon coupling with its ground state, Boltzmann resistivity and Eliashberg equations (10 atoms, 216 k-points, 8-point q-mesh, 4,096-point fine k- and q-mesh): 27 min on 60 vCPUs (Intel Xeon).", "Together these used 27 vCPU-hours."]}}